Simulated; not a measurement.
{"formula": "Sc2GeTe4", "space_group": "C2/m", "property": "point defect", "of": {"defect": "interstitial Te"}, "method": {"name": "HSE06 supercell at one k-point, with the atoms held where r²SCAN+rVV10 left them after a search in PBEsol, and corrected for its size", "program": "VASP 6.6.1, with our DFT code for the band gap and the permittivities, and pydefect 0.10.1 for the correction"}, "notes": ["Charges from 0 to −2 were calculated, in a supercell of 56 atoms whose images lie 11.0 Å apart. There, at one mean-value k-point, away from Γ, VASP relaxed nine defect structures with PBEsol, and then, with r²SCAN+rVV10, the best at each charge that the defect held. A relaxation stops, often at its first step in the second functional, once it is predicted to gain under 4 meV more in the first or 8 meV in the second, and that gain is counted. One that runs out of steps may have up to 50 meV left. The size correction (after Kumagai and Oba) uses a static permittivity of 24 to 72 by axis.", "Only its likeliest places were calculated, so a lower one may have been missed. Only the nearest neighbours are listed, so longer bonds may be left out.", "The remaining notes are on the crystal's structure and ground state.", "With spin–orbit coupling a gap in r²SCAN+rVV10 is usually too narrow, so it needn't be nearer the real one than the gap without."], "caution": "The crystal's structure or ground state is in some doubt; see the notes after the results.", "values": {"host_band_gap_eV": 0.8, "stable_charges": [0], "further_charges_may_be_stable": true, "transition_levels": []}, "structure": {"cell": {"a": 15.418, "b": 4.139, "c": 7.21, "beta": 116.27}, "sites": [["Sc", "4i", 0.2596, 0, 0.2782], ["Ge", "2a", 0, 0, 0], ["Te", "4i", 0.1211, 0, 0.4554], ["Te", "4i", 0.3653, 0, 0.0242]], "relaxed_in": "r²SCAN+rVV10", "starting_structure": "a calculated one from the Alexandria database"}, "ground_state": {"method": "r²SCAN+rVV10", "program": "our DFT code", "energy_above_hull_meV_per_atom": 52, "magnetic_order": "none"}, "notes_on_the_results": {"notes": ["VASP then ran HSE06 on one of the defect's structures and on the perfect cell, with the atoms held. Those are the states that were stable in r²SCAN or might become so, and the hybrid hasn't tested any other charge. The valence-band top is the perfect cell's highest level, moved by r²SCAN's step from its k-point to the true top, and the gap of 0.8 eV is HSE06's by our DFT code. These values leave out spin–orbit coupling, which narrows the ground state's gap by 0.12 eV.", "The defect is neutral at every Fermi level, with no level found in the gap. No positive state was found to be stable in the gap. No negative state was found to be stable in the gap.", "Counting from the valence-band top, the study from r²SCAN+rVV10's energies, in the same gap, has no level in the gap.", "At a charge of 0, it has 2 Te at 2.73 to 3.15 Å, 2 Sc at 2.76 to 2.99 Å and 1 Ge at 3.32 Å, and one Te atom has moved 1.4 Å away from it.", "No run was made at a positive charge, since the search stops where PBEsol shows no level of the defect's own for more holes, so such a state isn't ruled out.", "The remaining notes are on the crystal's structure and ground state.", "In r²SCAN+rVV10, a gap as narrow as this crystal's is often half the real one, or less."], "on_the_method": {"known_error": "This sort of defect wasn't checked systematically, but donors' levels deeper than 0.1 eV were 0.3 eV from measured ones on average, and anion vacancies' 0.5 eV."}}, "run_times": {"this_property": ["Our DFT code, r²SCAN single point, 2 runs (7 atoms): 8 s (48 k-points) and 14 s (200 k-points) on 4 vCPUs.", "Our DFT code, r²SCAN single point with band energies, 3 runs (7 atoms, 135 k-points): from 15 s (bands at 205 k-points) to 39 s (bands at 52 k-points) on 4 vCPUs, summing to 74 s.", "Our DFT code, HSE06 single point with band energies (7 atoms, 80 k-points, bands at 5 k-points): 1.9 min on 16 vCPUs (AMD EPYC).", "Our DFT code, r²SCAN single point with band energies (7 atoms, 108 k-points, bands at 4 k-points): 11 s on 4 vCPUs (AMD EPYC).", "Our DFT code, r²SCAN DFPT Γ-point phonons, permittivity and Born charges with their ground state (7 atoms, 135 k-points, 525-point k-mesh for the density and further k-points of its own for the field's response): 1.7 min on 16 vCPUs (Intel Xeon).", "pydefect, finite-size charge corrections, 5 runs: 2 to 3 s each on 4 vCPUs (AMD EPYC), summing to 13 s.", "Its runs, timed or not, include those on the perfect crystal, and the semilocal search for the defect's structures."]}}